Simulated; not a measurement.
{"formula": "Zr(SeO3)2", "space_group": "P-3m1", "property": "point defect", "of": {"defect": "Zr vacancy"}, "method": {"name": "r²SCAN+rVV10 supercell at one k-point, searched from several starting structures in PBEsol, corrected for its size, and set against HSE06's band edges", "program": "VASP 6.6.1, with our DFT code for the band edges and the permittivity, and pydefect 0.10.1 for the correction"}, "notes": ["Charges from +2 to −4 were calculated, in a supercell of 54 atoms whose images lie 9.6 Å apart. There, at one mean-value k-point, away from Γ, VASP relaxed ten defect structures with PBEsol, and then, with r²SCAN+rVV10, the best at each charge that the defect held. A relaxation stops, often at its first step in the second functional, once it is predicted to gain under 4 meV more in the first or 8 meV in the second, and that gain is counted. One that runs out of steps may have up to 50 meV left. The size correction (after Kumagai and Oba) uses a static permittivity of 6.2 to 15.6 by axis.", "The remaining notes are on the crystal's structure and ground state.", "The gap in r²SCAN+rVV10 is typically 20 to 30% too narrow, by our tests."], "caution": "Some of these results are doubtful; see the notes after them.", "structure": {"cell": {"a": 5.553, "c": 5.243}, "sites": [["Zr", "1a", 0, 0, 0], ["Se", "2d", "1/3", "2/3", 0.3681], ["O", "6i", 0.176, 0.824, 0.2264]], "relaxed_in": "r²SCAN+rVV10", "starting_structure": "a calculated one from the Alexandria database"}, "values": {"stable_charges": null, "transition_levels": null, "formation_energy_with_fermi_level_at_valence_band_top_eV": null, "formation_energy_with_fermi_level_in_mid_gap_eV": null}, "ground_state": {"method": "r²SCAN+rVV10", "program": "our DFT code", "energy_above_hull_meV_per_atom": 42, "magnetic_order": "none"}, "notes_on_the_results": {"notes": ["The band edges are HSE06's, by our DFT code, 5.4 eV apart. Aligned by the mean electrostatic potential, HSE06's valence-band top lies 0.59 eV below r²SCAN+rVV10's, and its conduction-band bottom 0.39 eV above r²SCAN+rVV10's, whose gap is 4.42 eV with the supercell's settings. Unless it is said below, a deep level stays put while those edges move, so its depth changes by that edge's shift.", "The defect's levels aren't settled, since at a charge of −2 and −3 the whole cell rearranged. Started from the same rearrangement, the perfect supercell falls by 0.71 eV in PBEsol, so at the search's rough settings the crystal itself isn't stable.", "The study goes on without counting those runs of the defect, so none of the numbers below is settled. That leaves no calculated state at a charge of −2 and −3, though one there may be stable. It may lie far lower, so any formation energy below may be far too high, and any charge beyond those that were calculated is a guess. Started from the distortion around one of the defect's states, the perfect supercell falls by 0.71 eV in PBEsol, and each state's energy may hold a gain of that kind. As the Fermi level rises through the gap, the defect's charge goes from 0 to −1, then −2, then −3, then −4. (0/−1) isn't settled: at a charge of 0, a further hole may well be held like the one before it, but this method can't show by how much. (−1/−2) isn't settled: at a charge of −1, a further hole may well be held like the one before it, but this method can't show by how much. (−2/−3) isn't settled: at a charge of −2, a state that holds its hole may be missing. (−3/−4) isn't settled: at a charge of −3, a state that holds its hole may be missing. It isn't known whether the defect can turn positive.", "At a charge of −4, its 6 nearest O (at first 2.07 Å away) move about 0.65 Å outwards.", "Formation energy, not settled: 5.23 eV with the Fermi level in mid-gap (15.11 eV or less at the valence-band top and −5.59 eV at the conduction-band bottom), under the conditions of growth that favour the defect most, with a chemical potential, counted from the element at 0 K, of −9.28 eV for Zr, in equilibrium with O₂ gas at 1000 K and 1 bar and solid SeO₂ from the Materials Project. Under the conditions that favour it least, it costs 0.17 eV more. Where the energy is below zero, the defect would form until it had moved the Fermi level.", "At a charge of +2, 0, −2 and −3 at least one starting structure didn't settle, or rearranged the whole cell, and is left out. At a charge of −2 or above, the vacancy's holes can bond the anions around it in many ways. So further starting structures brought those anions together, or moved one towards the empty site. The most promising new structures, if any, were also relaxed in r²SCAN+rVV10, and count where it finds them clearly lower. A still lower one isn't ruled out. Not every starting structure settled in the search for a distortion that traps a hole at a charge of −4, so a lower state at a charge of −3 may have been missed.", "These further numbers aren't settled. States at a charge of −2 and −3 aren't counted, since the whole cell rearranged. If they are counted, then by r²SCAN+rVV10's own states, at −2, −3 and −4, (−2/−3) lies 2.44 eV above the valence-band top, and (−3/−4) lies 1.89 eV below the conduction-band bottom. A rearranged cell's energy may include the 0.71 eV that the perfect supercell gains too. The formation energy in mid-gap is then 4.42 eV, under the conditions of growth that favour the defect most.", "The remaining notes are on the crystal's structure and ground state.", "The crystal lies 42 meV per atom above another structure of this formula, one built by analogy with a form of TiSe₂O₆, in space group P2_1/c."], "on_the_method": {"known_error": "This sort of defect wasn't checked systematically, but donors' levels deeper than 0.1 eV were 0.4 eV from measured ones on average, and anion vacancies' 0.6 eV; formation energies were 0.5 eV off for Schottky and Frenkel pairs, nearly all in halides, and a like calculation of neutral oxygen vacancies was 0.8 eV off."}}, "run_times": {"this_property": ["Our DFT code, r²SCAN single point, 2 runs (9 atoms): 6 s (80 k-points) and 8 s (336 k-points) on 4 vCPUs (AMD EPYC).", "Our DFT code, r²SCAN single point with band energies, 2 runs (9 atoms, 80 k-points): 6 s (bands at 6 k-points) and 11 s (bands at 75 k-points) on 4 vCPUs (AMD EPYC).", "Our DFT code, HSE06 single point with band energies (9 atoms, 48 k-points, bands at 3 k-points): 24 s on 16 vCPUs (AMD EPYC).", "Our DFT code, r²SCAN single point with band energies (9 atoms, 144 k-points, bands at 4 k-points): 11 s on 4 vCPUs (Intel Xeon).", "Our DFT code, r²SCAN DFPT Γ-point phonons, permittivity and Born charges with their ground state (9 atoms, 80 k-points, further k-points of its own for the field's response): 15 s on 16 vCPUs (AMD EPYC).", "pydefect, finite-size charge corrections, 19 runs: 2 to 3 s each on 4 vCPUs, summing to 40 s.", "Its runs, timed or not, include those on the perfect crystal, and any on an element, but not those behind its hull of competing phases."]}}